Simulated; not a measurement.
{"formula": "Cu9V4O18Cl2", "space_group": "P-1", "property": "orbital make-up of the electronic states", "method": {"name": "r²SCAN+U (U = 3 eV on Cu and 1 eV on V), with Löwdin's projections of the states", "program": "our DFT code", "known_error": "In our tests on eleven compounds of Cr to Ni, VASP's U, which acts on other orbitals than our DFT code's, gave the d states 1 to 9 points more of the valence edge, in one made the lowest empty state another band's, and moved the d states' centre up by up to 0.4 eV and the anion's p down by up to 0.6 in the five where those were compared, while another choice of orbitals often changes a share by 10 to 60% of itself."}, "notes": ["Our DFT code projects the states on free atoms' orbitals, made orthogonal by Löwdin's method, and our own script averages over energy, so counts and shares are approximate.", "A shell's centre is the mean energy of the middle 80% of its filled states, over all its element's atoms, and its marks are the means around their 10% and 90% points. Its count includes its share of the bonds, so a formally empty shell has one too.", "What a shell has below the lowest energy that is counted, as in the 2s bands of N, O and F, is left out, so its count can be short.", "Energies are from the valence-band top, and states are counted down to −12 eV. A shell may have gaps between its marks, so its centre is a mean and needn't be a level. Weight in a distant band can pull a mark far out, and the centre too.", "The U lowers the filled states of the shell that it acts on and raises the empty ones, so these figures depend on its size.", "The shares of the highest filled and the lowest empty state are means over any states that are degenerate with them. Those within 0.3 eV can differ, since a flatter band nearby can outweigh that state.", "The rest of the states lies in shells that aren't named, such as most elements' outer s, or in no orbital, as between the atoms. Most metals' empty p shells aren't projected on, so their neighbours' counts and shares take in part of that weight.", "The remaining notes are on the crystal's structure and ground state.", "In our tests on ten oxides and oxychlorides of divalent Cu, the gap in r²SCAN with a U missed measured ones by 0.4 eV on average, and was from 1.0 too narrow to 0.4 too wide.", "r²SCAN+U can choose the wrong magnetic order, or give one to a crystal that really has none."], "caution": "The crystal's structure or ground state is in some doubt; see the notes after the results.", "structure": {"cell": {"a": 6.442, "b": 8.29, "c": 9.195, "alpha": 105, "beta": 96.32, "gamma": 107.43}, "sites": [["Cu", "1a", 0, 0, 0], ["Cu", "1b", 0, 0, 0.5], ["Cu", "1d", 0.5, 0, 0], ["Cu", "2i", 0.1427, 0.7208, 0.0258], ["Cu", "2i", 0.1708, 0.8317, 0.687], ["Cu", "2i", 0.4143, 0.5423, 0.6405], ["V", "2i", 0.1113, 0.5852, 0.3502], ["V", "2i", 0.3239, 0.2531, 0.8505], ["O", "2i", 0.0891, 0.782, 0.4616], ["O", "2i", 0.1106, 0.5854, 0.1697], ["O", "2i", 0.1285, 0.2343, 0.9648], ["O", "2i", 0.1332, 0.586, 0.6567], ["O", "2i", 0.1916, 0.8866, 0.9039], ["O", "2i", 0.2118, 0.0716, 0.683], ["O", "2i", 0.3427, 0.5391, 0.4193], ["O", "2i", 0.3909, 0.4411, 0.8071], ["O", "2i", 0.4543, 0.7759, 0.0519], ["Cl", "2i", 0.352, 0.1304, 0.2752]], "relaxed_in": "r²SCAN+U (U = 3 eV on Cu and 1 eV on V)", "starting_structure": "a measured one from the Crystallography Open Database"}, "values": {"filled_shells": {"Cu 3d": {"electrons_per_atom": 9.2, "centre_eV": -3.74, "lower_mark_eV": -6.0, "upper_mark_eV": -1.8}, "V 3d": {"electrons_per_atom": 2.9, "centre_eV": -4.07, "lower_mark_eV": -6.0, "upper_mark_eV": -1.9}, "O 2p": {"electrons_per_atom": 4.9, "centre_eV": -3.41, "lower_mark_eV": -6.0, "upper_mark_eV": -1.2}, "Cl 3p": {"electrons_per_atom": 5.7, "centre_eV": -1.28, "lower_mark_eV": -3.4, "upper_mark_eV": -0.5}}, "shares_within_0.3_eV_of_the_valence_band_top_percent": {"O 2p": 64, "Cu 3d": 23, "Cl 3p": 6, "V 3d": 3, "the rest": 3}, "shares_within_0.3_eV_of_the_conduction_band_bottom_percent": {"Cu 3d": 60, "O 2p": 18, "V 3d": 15, "the rest": 6}, "shares_of_the_highest_filled_state_percent": {"O 2p": 61, "Cu 3d": 24, "Cl 3p": 8, "V 3d": 4, "the rest": 4}, "shares_of_the_lowest_empty_state_percent": {"Cu 3d": 65, "V 3d": 17, "O 2p": 11, "the rest": 7}, "other_spins_edge_below_the_valence_band_top_eV": 0.31, "other_spins_edge_above_the_conduction_band_bottom_eV": 0.04, "top_and_bottom_have_opposite_spins": true}, "ground_state": {"method": "r²SCAN+U", "program": "our DFT code", "energy_above_hull_meV_per_atom": 0, "magnetic_order": "ferrimagnetic"}, "notes_on_the_results": {"notes": ["The remaining notes are on the crystal's structure and ground state.", "The electrons with a U may settle in several states, and this is the lowest that a search found in this cell."]}, "run_times": {"this_property": ["Our DFT code, r²SCAN+U single point with density of states (33 atoms, 48 k-points, 504-point k-mesh for the density of states, spin-polarised): 5.7 min on 16 vCPUs (AMD EPYC)."]}}